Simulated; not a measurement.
{"formula": "CaSc(BO3)2", "space_group": "R-3", "property": "orbital make-up of the electronic states", "method": {"name": "r²SCAN, with Löwdin's projections of the states", "program": "our DFT code", "known_error": "In our tests on 61 crystals, our DFT code and VASP agreed within 0.05 eV on a centre and 1 point on a share nine times in ten, but another choice of orbitals often changes a share by 10 to 60% of itself, and typically moves a centre by 0.1 eV, or by 0.3 for an early metal's d and 0.7 for a metal's p."}, "notes": ["Our DFT code projects the states on free atoms' orbitals, made orthogonal by Löwdin's method, and our own script averages over energy, so counts and shares are approximate.", "A shell's centre is the mean energy of the middle 80% of its filled states, over all its element's atoms, and its marks are the means around their 10% and 90% points. Its count includes its share of the bonds, so a formally empty shell has one too.", "What a shell has below the lowest energy that is counted, as in the 2s bands of N, O and F, is left out, so its count can be short.", "Energies are from the Fermi level, and states are counted down to −12 eV. A shell may have gaps between its marks, so its centre is a mean and needn't be a level. Weight in a distant band can pull a mark far out, and the centre too.", "Densities of states are of both spins, and are converged to about 5%, except beside narrow peaks and in dips. Those at the Fermi level are averaged over about 0.1 eV, so beside a steep edge they take in its tail.", "The rest of the states lies in shells that aren't named, such as most elements' outer s, or in no orbital, as between the atoms. Most metals' empty p shells aren't projected on, so their neighbours' counts and shares take in part of that weight.", "The empty d shell of Ca is projected on for the shares, and not for the counts.", "The d shells of Ca and Sc are wide enough to take in part of the neighbours' states, so their weight in the filled states and at the Fermi level can be too high.", "The remaining notes are on the crystal's structure and ground state.", "r²SCAN can give a metal moments that are too large, or that the real one lacks, and can choose the wrong order."], "caution": "The crystal's structure or ground state is in some doubt; see the notes after the results.", "values": {"filled_shells": {"Sc 3d": {"electrons_per_atom": 1.1, "centre_eV": -3.03, "lower_mark_eV": -5.4, "upper_mark_eV": -1.0}, "B 2p": {"electrons_per_atom": 1.0, "centre_eV": -4.17, "lower_mark_eV": -4.9, "upper_mark_eV": -3.0}, "O 2p": {"electrons_per_atom": 4.9, "centre_eV": -2.55, "lower_mark_eV": -5.2, "upper_mark_eV": -0.7}}, "states_at_the_fermi_level_per_eV_per_atom": 0.45, "mean_states_per_eV_per_atom_in_ranges_from_the_fermi_level": {"−1.5 to 0 eV": 0.74, "−0.3 to 0 eV": 0.33, "0 to 0.3 eV": 0.33, "0 to 1.5 eV": 0.068}, "shares_at_the_fermi_level_percent": {"O 2p": 94, "Sc 3d": 3, "Ca 3d": 1, "B 2p": 1, "the rest": 1}, "states_at_the_fermi_level_per_eV_per_atom_of_its_element": {"Ca 3d": 0.044, "Sc 3d": 0.14, "B 2p": 0.014, "O 2p": 0.7}}, "structure": {"cell": {"a": 4.898, "c": 16.322}, "sites": [["Ca", "3a", 0, 0, 0], ["Sc", "3b", 0, 0, 0.5], ["B", "6c", 0, 0, 0.2431], ["O", "18f", 0.0276, 0.2919, 0.244]], "relaxed_in": "r²SCAN", "starting_structure": "a calculated one from the Alexandria database"}, "ground_state": {"method": "r²SCAN", "program": "our DFT code", "energy_above_hull_meV_per_atom": 113, "magnetic_order": "ferromagnetic", "kind_of_order_is_decided_in_this_method": false}, "notes_on_the_results": {"notes": ["Within 1.5 eV of the Fermi level the density of states, per eV and atom and averaged over about 0.1 eV, is highest (1.17) at −0.75 eV. It stays above half of that from −2.28 to −0.53 eV, which reaches beyond those 1.5 eV. Within 1.5 eV of the Fermi level it is lowest (0.000) at the upper end of that range.", "The remaining notes are on the crystal's structure and ground state.", "The magnetic order is undecided, since a rougher run with opposed spins, which are slight within the atomic spheres, ended near or below parallel spins and wasn't followed up.", "The crystal's carriers and moments are those of holes in its anions' p bands. A functional without exact exchange spreads such holes too far, and so can a hybrid on the same symmetric structure. A real crystal would probably trap them, on single anions or in bonds between two, and not be a magnetic metal."]}, "run_times": {"this_property": ["Our DFT code, r²SCAN single point with density of states, 2 runs (10 atoms, 9×9×9 k-mesh, 16×16×16 k-mesh for the density of states, spin-polarised): 40 to 50 s each on 16 vCPUs (AMD EPYC).", "Of these, the runs added for the analysis of the shells (methods run: r²SCAN) used 13 vCPU-minutes.", "Of these, the runs added for the analysis of the Fermi level (methods run: r²SCAN) used 11 vCPU-minutes.", "A calculation may also rest on runs that weren't added for it."]}}